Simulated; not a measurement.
{"formula": "Tl3AgF6", "space_group": "C2/m", "property": "Bader charges", "method": {"name": "r²SCAN, with Bader's analysis of the density", "program": "our DFT code", "known_error": "In our tests on over 100 crystals, our DFT code's and VASP's mean charges of an element differed by 0.01 e in the median, and by about 0.3 e at most, in perchlorates, where our DFT code's match a calculation with all the electrons."}, "notes": ["Sites are numbered by element in the order of the structure's list, and are given only where an element's atoms differ by 0.05 e or more.", "A Bader charge is not an oxidation state: in a salt it's usually smaller, and in an alloy it also counts how the atoms share the space.", "Our own script averages the atoms' charges, and gives any maximum of the density on a bond between two like atoms of a non-metal or metalloid to those atoms.", "The values leave out spin–orbit coupling.", "The remaining notes are on the crystal's structure and ground state.", "r²SCAN puts Cu's and Ag's filled d levels too high, so such a compound's gap is typically 1 to 2 eV too narrow, and can close."], "values": {"mean_charges_e": {"Tl": 1.21, "Ag": 0.84, "F": -0.75}, "charges_of_unlike_sites_e": {"Tl1": 1.86, "Tl2": 0.89}, "mean_basin_volumes_Å3": {"Tl": 24.0, "Ag": 18.4, "F": 14.6}}, "structure": {"cell": {"a": 10.946, "b": 6.151, "c": 6.553, "beta": 126.13}, "sites": [["Tl", "2a", 0, 0, 0], ["Tl", "4i", 0.2459, 0, 0.757], ["Ag", "2d", 0, 0.5, 0.5], ["F", "4i", 0.237, 0, 0.3212], ["F", "8j", 0.0543, 0.2476, 0.8252]], "relaxed_in": "r²SCAN", "starting_structure": "a calculated one from the Alexandria database"}, "ground_state": {"method": "r²SCAN", "program": "our DFT code", "energy_above_hull_meV_per_atom": 0, "magnetic_order": "none"}, "notes_on_the_results": {"notes": ["The remaining notes are on the crystal's structure and ground state.", "The crystal's relaxation began in space group P2_1/c with 20 atoms in the primitive cell, and ended within 0.03 Å of the higher symmetry of space group C2/m."]}, "run_times": {"this_property": ["Our DFT code, r²SCAN single point with Bader charges (10 atoms, 6×6×6 k-mesh): 32 s on 4 vCPUs (Intel Xeon)."]}}